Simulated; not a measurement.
{"formula": "C15H23NO5", "space_group": "P1", "property": "relaxed structure and formation energy", "method": {"name": "r²SCAN+rVV10", "program": "dft", "known_error": "On molecular and organic crystals with hydrogen in our tests, none with a Hubbard U, it put 14 formation energies 0.1 eV per atom below their measured enthalpies, and made volumes 5% too small, on average. Its competing phases and elements may have used any of our builds. Put on one zero, their energies agreed within 0.13 meV per atom in nine of ten, but about one magnetic run in fifty ended in another state."}, "notes": ["The hull is built from a list of measured and predicted phases of these elements, in the same method. Most of those were relaxed by a learned potential and then loosely by DFT, which in a few left the potential's cell as it was.", "The formation energy leaves out zero-point energy, which matters with so much hydrogen, and in our tests those of compounds rich in N–H bonds lay 0.06 to 0.19 eV per atom below their measured enthalpies.", "The cohesive energy is relative to free atoms, and not to free molecules.", "An organic compound can lie far above the hull and still keep, since its bonds change only over high barriers.", "The groups are judged by their atoms' distances, and leave out bonds to metals.", "A label such as C1 counts that element's sites, in the structure's order.", "The formation energy is relative to graphite, H₂ molecules, O₂ molecules and N₂ molecules.", "Our list of phases has no other structure of this formula, so none was compared.", "In a crystal of molecules, the gap in r²SCAN+rVV10 was typically 35 to 45% narrower than by G₀W₀ in our tests."], "structure": {"cell": {"a": 6.082, "b": 7.807, "c": 8.508, "alpha": 70.68, "beta": 71.23, "gamma": 82.26}, "sites": [["C", "1a", 0, 0, 0], ["C", "1a", 0.0043, 0.8145, 0.1417], ["C", "1a", 0.0114, 0.3991, 0.4455], ["C", "1a", 0.0626, 0.139, 0.0687], ["C", "1a", 0.1446, 0.9147, 0.4073], ["C", "1a", 0.1829, 0.0043, 0.8274], ["C", "1a", 0.2361, 0.4471, 0.3839], ["C", "1a", 0.3956, 0.4136, 0.2321], ["C", "1a", 0.4517, 0.4865, 0.7378], ["C", "1a", 0.608, 0.4855, 0.1463], ["C", "1a", 0.7162, 0.9672, 0.5248], ["C", "1a", 0.7582, 0.0453, 0.9761], ["C", "1a", 0.8493, 0.4518, 0.591], ["C", "1a", 0.9139, 0.9597, 0.365], ["C", "1a", 0.9287, 0.6638, 0.0974], ["H", "1a", 0.0427, 0.2769, 0.9855], ["H", "1a", 0.1292, 0.7888, 0.5153], ["H", "1a", 0.143, 0.9112, 0.7697], ["H", "1a", 0.1845, 0.7793, 0.1439], ["H", "1a", 0.1814, 0.0245, 0.447], ["H", "1a", 0.1907, 0.1416, 0.7357], ["H", "1a", 0.2452, 0.1164, 0.0683], ["H", "1a", 0.2906, 0.9002, 0.297], ["H", "1a", 0.2933, 0.5207, 0.4513], ["H", "1a", 0.285, 0.4657, 0.7267], ["H", "1a", 0.355, 0.9656, 0.845], ["H", "1a", 0.3376, 0.3304, 0.1741], ["H", "1a", 0.4682, 0.4057, 0.8653], ["H", "1a", 0.4675, 0.629, 0.7214], ["H", "1a", 0.5524, 0.9911, 0.4931], ["H", "1a", 0.6256, 0.6466, 0.2949], ["H", "1a", 0.628, 0.0449, 0.0995], ["H", "1a", 0.7154, 0.4569, 0.0281], ["H", "1a", 0.7127, 0.8395, 0.6289], ["H", "1a", 0.7105, 0.9482, 0.9257], ["H", "1a", 0.7397, 0.078, 0.5685], ["H", "1a", 0.7559, 0.1803, 0.8828], ["H", "1a", 0.9433, 0.331, 0.3795], ["O", "1a", 0.0545, 0.6059, 0.9811], ["O", "1a", 0.6268, 0.4309, 0.6019], ["O", "1a", 0.8571, 0.8225, 0.3073], ["O", "1a", 0.8988, 0.5086, 0.6925], ["O", "1a", 0.9137, 0.1317, 0.2382], ["N", "1a", 0.7067, 0.6049, 0.1891]], "relaxed_in": "r²SCAN+rVV10", "before_relaxation": {"source": "a measured one from the Crystallography Open Database", "space_group": "P1", "cell": {"a": 6.154, "b": 7.949, "c": 8.699, "alpha": 71.93, "beta": 70.89, "gamma": 83}, "sites": [["C", "1a", 0, 0, 0], ["C", "1a", 0.0006, 0.8199, 0.1366], ["C", "1a", 0.0125, 0.4081, 0.4395], ["C", "1a", 0.06, 0.1373, 0.0696], ["C", "1a", 0.1311, 0.9219, 0.4017], ["C", "1a", 0.1852, 0.0031, 0.8316], ["C", "1a", 0.2345, 0.455, 0.38], ["C", "1a", 0.3942, 0.4211, 0.2278], ["C", "1a", 0.4578, 0.4857, 0.7377], ["C", "1a", 0.6038, 0.4914, 0.1436], ["C", "1a", 0.704, 0.9738, 0.5124], ["C", "1a", 0.7622, 0.0436, 0.9744], ["C", "1a", 0.8517, 0.4566, 0.5875], ["C", "1a", 0.9051, 0.9646, 0.3576], ["C", "1a", 0.9223, 0.67, 0.0939], ["H", "1a", 0.0512, 0.2569, 0.9915], ["H", "1a", 0.1162, 0.8116, 0.4945], ["H", "1a", 0.1487, 0.9174, 0.7838], ["H", "1a", 0.1605, 0.7919, 0.1436], ["H", "1a", 0.1657, 0.0186, 0.4372], ["H", "1a", 0.1906, 0.1219, 0.7519], ["H", "1a", 0.22, 0.1153, 0.0739], ["H", "1a", 0.256, 0.9082, 0.3016], ["H", "1a", 0.2886, 0.5129, 0.4405], ["H", "1a", 0.3046, 0.4741, 0.731], ["H", "1a", 0.3349, 0.9719, 0.8511], ["H", "1a", 0.3467, 0.3419, 0.1831], ["H", "1a", 0.4722, 0.4077, 0.8461], ["H", "1a", 0.479, 0.6086, 0.7299], ["H", "1a", 0.5614, 0.9972, 0.4814], ["H", "1a", 0.6281, 0.6454, 0.28], ["H", "1a", 0.6467, 0.0443, 0.083], ["H", "1a", 0.692, 0.4551, 0.0466], ["H", "1a", 0.693, 0.8609, 0.6015], ["H", "1a", 0.7238, 0.954, 0.932], ["H", "1a", 0.7272, 0.0692, 0.5542], ["H", "1a", 0.7641, 0.1603, 0.8919], ["H", "1a", 0.9588, 0.3425, 0.385], ["O", "1a", 0.0468, 0.6121, 0.9795], ["O", "1a", 0.631, 0.4365, 0.5992], ["O", "1a", 0.8516, 0.8289, 0.2992], ["O", "1a", 0.9036, 0.5088, 0.6878], ["O", "1a", 0.9088, 0.1316, 0.2356], ["N", "1a", 0.7025, 0.6119, 0.1857]]}}, "values": {"formation_energy_eV_per_atom": -0.304, "energy_above_hull_meV_per_atom": 168, "cohesive_energy_eV_per_atom": 4.59, "band_gap_eV": 2.48, "gap_is_direct": false, "least_direct_gap_eV": 2.5, "density_g_per_cm3": 1.37, "volume_Å3_per_atom": 8.2, "magnetic_order": "none", "covalent_groups_of_non_metals_per_formula_unit": {"C15H23NO5": 1}, "dimensions_of_bonding": 0, "is_polar": true, "nearest_neighbours_Å": {"H–N": 1.01, "C–H": 1.08, "C–O": 1.22, "C–C": 1.35}, "neighbours": {"C1": "4 C (1 at 1.52, 2 at 1.53 and 1 at 1.55 Å)", "C2": "1 H at 1.10 Å, 1 O at 1.42 Å and 2 C at 1.51 and 1.55 Å", "C3, C7 and C8": "1 H at 1.08 to 1.09 Å and 2 C at 1.35 to 1.45 Å (C–C–C 121 to 126°)", "C4": "2 H at 1.09 and 1.10 Å (108° apart), 1 O at 1.42 Å and 1 C at 1.53 Å (O–C–C 112°)", "C5, C6, C11 and C12": "3 H at 1.09 Å and 1 C at 1.51 to 1.53 Å", "C9": "3 H at 1.09 Å and 1 O at 1.44 Å", "C10": "1 H at 1.08 Å, 1 C at 1.35 Å and 1 N at 1.37 Å (C–C–N 126°)", "C13": "2 O at 1.22 and 1.35 Å and 1 C at 1.45 Å", "C14": "2 O at 1.42 and 1.44 Å and 2 C at 1.51 and 1.53 Å", "C15": "1 O at 1.22 Å, 1 N at 1.38 Å and 1 C at 1.51 Å", "H1, H2, H3, H4, H5, H6, H7, H8, H9, H10, H11, H12, H13, H14, H15, H17, H18, H19, H20, H21, H22 and H23": "1 C at 1.08 to 1.10 Å", "H16": "1 N at 1.01 Å, facing 1 O at 2.60 Å (N–H···O 119°), with 1 O to the side at 2.14 Å (N–H···O 107°)", "O1 and O4": "1 C at 1.22 Å", "O2, O3 and O5": "2 C at 1.35 to 1.44 Å (114 to 115° apart)", "N": "1 H at 1.01 Å and 2 C at 1.37 and 1.38 Å (C–N–C 121°)"}, "lowest_mixture_of_other_formulas": [{"formula": "CH4", "space_group": "I-43m", "share_of_atoms": 0.284, "formation_energy_eV_per_atom": -0.258, "structure_is_from": "the Materials Project"}, {"formula": "C", "share_of_atoms": 0.284}, {"formula": "H2O", "space_group": "R-3", "share_of_atoms": 0.273, "formation_energy_eV_per_atom": -1.067, "structure_is_from": "the Materials Project"}, {"formula": "NH3·H2O", "space_group": "Pbca", "share_of_atoms": 0.159, "formation_energy_eV_per_atom": -0.675}], "energy_above_that_mixture_meV_per_atom": 168}, "measured": ["Measured at 120 K: a = 6.154 Å, b = 7.949 Å, c = 8.699 Å, α = 71.93°, β = 70.89° and γ = 83.00° (Mathieson et al., Organic & Biomolecular Chemistry, 2009; COD 7150652). The relaxed volume is 5.6% smaller. In the measured cell, the relaxed fractional coordinates put every atom but H within 0.11 Å of its measured place, and every H within 0.26 Å. A measured place of H is often rough, above all where it was found with X-rays, which hardly see H and put it too near the atom that it is bonded to."], "notes_on_the_results": {"notes": ["DFT reaches this structure both by itself and after a learned potential has taken the relaxation's first steps. No distortion of lower symmetry was looked for, except any that an order of spins or orbitals brings, so the crystal may be unstable against one.", "Its volume ends 6% smaller than in the measured structure from which it began. The calculation leaves out thermal and zero-point expansion.", "The strongest bonds, judged by their lengths, form separate C₁₅H₂₃O₅N groups, and the shortest contact between those is H–H at 2.14 Å. Between atoms other than H it is C–O at 2.91 Å.", "No moments survive from a start with parallel spins.", "The band gap is indirect, from the zone-boundary point k = (0, 0, 0.5) to the zone-boundary point k = (0, 0.5, 0.5). The least direct gap lies at the zone-boundary point k = (0, 0.5, 0.5). Here k is in the reciprocal axes of the conventional cell."]}, "run_times": {"relaxation_and_ground_state": ["The learned potential PET-MAD, first guess at the structure, which DFT may not use (44 atoms): 34 s on 4 vCPUs (AMD EPYC).", "r²SCAN+rVV10 single point, 2 runs (44 atoms, 36 k-points, spin-polarised): 11 to 15 s each on 16 vCPUs (AMD EPYC).", "r²SCAN+rVV10 relaxation, 5 runs (44 atoms): from 9 s (36 k-points, 2 steps) to 27 s (36 k-points, 13 steps) on 16 vCPUs (AMD EPYC), summing to 84 s.", "r²SCAN+rVV10 single point with band energies, 2 runs (44 atoms, 36 k-points): 20 s (bands at 112 k-points) and 23 s (bands at 59 k-points) on 16 vCPUs.", "Together these used 43 vCPU-minutes."]}}